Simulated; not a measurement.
{"formula": "La2MnPd3Ge4", "space_group": "P-4m2", "property": "plasma frequency and Fermi velocity", "method": {"name": "r²SCAN", "program": "The DFT code and BoltzTraP2 26.3.1", "known_error": "In our tests on 28 metals, its plasma frequencies missed the measured ones by 13% in the median and were mostly too high, most of all in the magnets Fe and FeSn, at 1.7 and 2.6 times the measured."}, "notes": ["BoltzTraP2 interpolated the bands from 144 irreducible k-points. The sums over the Fermi surface are at 300 K, without spin–orbit coupling. The plasma frequency is Drude's, unscreened. All electrons are taken to have one mean free path λ, which isn't calculated. Correlations that make electrons heavier are left out.", "These are the figures of the magnetic order that is given, and can change much with that order.", "The remaining notes are on the crystal's structure and ground state.", "r²SCAN can give a metal moments that are too large, or that the real one lacks, and can choose the wrong order."], "values": {"plasma_frequency_eV": 3.76, "rms_fermi_velocity_1e5_m_per_s": 5.01, "resistivity_times_mean_free_path_1e-16_ohm_m2": 18.8, "lowest_plasma_frequency_eV": 1.43, "highest_plasma_frequency_eV": 4.5, "resistivity_times_mean_free_path_along_best_axis_1e-16_ohm_m2": 13.5, "resistivity_times_mean_free_path_along_worst_axis_1e-16_ohm_m2": 87.7}, "structure": {"cell": {"a": 4.332, "c": 10.462}, "sites": [["La", "2g", 0, 0.5, 0.2547], ["Mn", "1a", 0, 0, 0], ["Pd", "1b", 0.5, 0.5, 0], ["Pd", "2g", 0, 0.5, 0.6241], ["Ge", "1c", 0.5, 0.5, 0.5], ["Ge", "1d", 0, 0, 0.5], ["Ge", "2g", 0, 0.5, 0.865]], "relaxed_in": "r²SCAN", "starting_structure": "a calculated one from the Alexandria database"}, "ground_state": {"method": "r²SCAN", "program": "dft", "energy_above_hull_meV_per_atom": 19, "magnetic_order": "antiferromagnetic"}, "notes_on_the_results": {"notes": ["The plasma frequency is 4.50 eV in the ab plane and 1.43 along c, with a root mean square of 3.76. On their own k-mesh, these sums have 0.42 states per eV and atom at the Fermi level.", "The resistivity times λ is 13.5 × 10⁻¹⁶ Ω m² in the ab plane and 87.7 along c, with a harmonic mean of 18.8."]}, "run_times": {"this_property": ["r²SCAN single point with band energies, 5 runs (20 atoms, 256 k-points, spin-polarised): from 72 s (bands at 40 k-points) to 4.6 min (bands at 320 k-points) on 16 vCPUs (AMD EPYC), summing to 14 min.", "BoltzTraP2, band interpolation and Boltzmann transport, 3 runs (20 atoms, 22 bands): from 6 s (40 irreducible k-points) to 8 s (70 irreducible k-points) on 4 vCPUs (Intel Xeon), summing to 21 s.", "Together these used 3.7 vCPU-hours."]}}